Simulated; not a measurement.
{"material": "perovskite SrZrO₃ with 1 Zn for Zr and 2 La for Sr in 8 formula units, in the lowest arrangement found, stress-free", "wanted": "its permittivity, soft modes and gap, as a capacitor's dielectric", "series": ["perovskite SrMO₃ with 1 Zn for M and 2 La for Sr in 8 formula units, in the lowest arrangement found, stress-free: M changes", "perovskite SrZrO₃ with 1 M for Zr and 2 La for Sr in 8 formula units, in the lowest arrangement found, stress-free: M changes", "perovskite AZrO₃ with 1 Zn for Zr and 2 La for A in 8 formula units, in the lowest arrangement found, stress-free: A changes", "perovskite SrZrO₃ with 1 Zn for Zr in 8 formula units, made neutral, in the lowest arrangement found, stress-free: what makes it neutral changes"], "method": "Plane-wave PAW DFT in VASP 6.6.1 (a patched build, r10 and r13), at 0 K and without spin, in a neutral periodic cell, Sr₆La₂Zr₇ZnO₂₄. It has a cutoff of 600 eV, mostly the GW potentials, a correction for Pulay stress, and 8 k-points, moved a quarter of a step off Γ. The learned potential PET-MAD relaxed all 3 distinct arrangements of the added and missing atoms. It then searched for distortions from 40 shaken starts, and PBEsol relaxed its lowest 3 minima and went on from the lowest. As the cell repeats, its added La and Zn atoms form endless rows of sites under 4 Å apart. Each functional relaxed the atoms and the lattice itself, and went on downhill wherever a vibration at Γ was unstable, alone or with a strain, whose stiffness was taken from the learned potential. So only distortions with this cell's period were tried. Force constants are by central differences: along all 117 directions in PBEsol, and along the soft and polar ones (24 in r²SCAN+rVV10 and 24 in the LDA) in the others, with PBEsol's between the rest. Optical permittivities and Born charges are by perturbation theory, which VASP doesn't have for meta-GGAs. So each permittivity that is labelled r²SCAN+rVV10 has that functional's structure and forces, but PBEsol's optical part and Born charges on that structure. For fields of 1 MV/cm, the atoms are relaxed at fixed strain under the field's forces on their zero-field Born charges, with the symmetry that the field leaves. Gaps are on a finer mesh through Γ. A hybrid's is for the r²SCAN+rVV10 structure, as PBEsol's gap there plus the hybrid's change from it on a coarse mesh. The dielectric-dependent hybrid is PBE0 with its share of exact exchange set to 1 over PBEsol's mean optical permittivity there. In r²SCAN+rVV10 the force on an atom of Zn has a numerical ripple as it crosses the real-space grid. That was measured by sliding the whole crystal rigidly, at one k-point, and taken off the force constants, though some of it remains in the structure and in the values in a field. ", "definitions": "Permittivities are relative and at fixed strain, for one domain with classical ions at 0 K, and have no part from moving walls, hopping defects or carriers. a, b and c are the conventional axes of the ideal perovskite structure, as this cell deforms them. Where it shears them, values along a, b and c are along the three perpendicular directions that lie nearest to them. A mean is a third of the trace. A numerical range is for every force constant being 0.1 eV/Å² stiffer or softer, and a permittivity is given as over a value where a direction that carries a dipole is too flat to resolve. The permittivity between two fields is the change in electric displacement over the change in field, each applied to the relaxed cell. An axis's soft mode is the lowest transverse vibration that gives at least a tenth of the ions' permittivity along it, or else the one that gives most. Where several give about a tenth, a slight change in the forces can change which that is. A negative frequency is an imaginary one. A polar distortion is one that allows a polarisation which the ions on their ideal sites wouldn't, and may be only a dopant's off-centring. Shifts are from the nearest ideal sites, less the anions' mean shift. Their polarisation has no part from the electrons, and includes that of the atoms that move around a dopant or vacancy, which isn't ferroelectricity. Space groups hold within 0.012 Å, and coordinations are Hoppe's effective ones. A cell's framework is the bonds of the cations on Zr's sites, up to 1.3 times each one's mean length. The cell counts as its phase while it keeps most of the ideal framework's bonds, gains few others, and keeps roughly its shape, so it may be tilted, distorted, or rebuilt around a dopant.", "known_errors": ["Against measurements, where the first method is judged by marks that were set beforehand. In these checks alone, a cell with any polar distortion counts as having a 1/ε of 0, since none of the measured crystals is ferroelectric.", "1/ε of zirconates, hafnates, scandates and like perovskites at room temperature, in r²SCAN+rVV10, PBEsol and the LDA: 22 values are off by a mean 10%, 13% and 11%, or with signs −2.5%, −8% and −2.3% (mark 20%). That passes.", "1/ε between undoped oxides or their axes, in r²SCAN+rVV10, PBEsol and the LDA: 20 changes are off by 23%, 24% and 26% of their mean size (mark 50%); the sign is right in 20, 20 and 20 of 20 (mark 80%). That passes. Scored again afterwards, with each polar cell's own permittivity: 20 changes are off by 24%, 26% and 26% of their mean size; the sign is right in 20, 19 and 20 of 20.", "1/ε with doping or alloying, in rutile, perovskites and MgO, where Al in rutile has only a sign, in r²SCAN+rVV10, PBEsol and the LDA: 7 changes are off by 132%, 122% and 136% of their mean size (mark 50%); the sign is right in 8, 5 and 7 of 10 (mark 80%). That misses. Scored again afterwards, with each polar cell's own permittivity: 7 changes are off by 62%, 72% and 63% of their mean size; the sign is right in 8, 6 and 7 of 10.", "The permittivity in a field has no check against measurements for such oxides.", "Undoped oxides' soft modes at room temperature, in r²SCAN+rVV10, PBEsol and the LDA: 11 values are off by a mean 17%, 27% and 15%, or with signs −14%, −27% and −9% (mark 15%). That misses.", "Undoped oxides' lattice constants at room temperature, in r²SCAN+rVV10, PBEsol and the LDA: 12 values are off by a mean 0.2%, 0.3% and 1.2%, or with signs −0.2%, −0.3% and −1.2% (mark 0.5%). That passes.", "Undoped oxides' optical permittivity, which for the first method is PBEsol's on its structure, in r²SCAN+rVV10, PBEsol and the LDA: 7 values are off by a mean 15%, 16% and 15%, or with signs 15%, 16% and 15% (mark 10%). That misses.", "Undoped oxides' gaps, mostly optical ones, in HSE06, the dielectric-dependent hybrid, r²SCAN+rVV10, PBEsol and the LDA: 18 values are off by a mean 8%, 6%, 29%, 42% and 40%, or with signs −2.6%, 3.0%, −29%, −42% and −40% (mark 10%); 11 changes are off by 38%, 20%, 38%, 48% and 43% of their mean size (mark 50%); the sign is right in 10, 11, 10, 9 and 10 of 11 (mark 80%). That passes.", "A ferroelectric cell's permittivity is that of one frozen domain. So a dopant or strain that makes it more polar can lower it here, and yet raise it at room temperature, by bringing the Curie point nearer. No such permittivity has a check against measurements.", "A finer k-mesh moved a soft mode's force constant by up to 0.1 eV/Å² in rutile, anatase and SrTiO₃, which is about 3% of a permittivity of 100, and 30% of one of 1,000. Equivalent axes can differ by as much. Four cases were repeated whole on finer meshes, which moved their gaps by under 1%.", "In the first 63 repeats in Quantum ESPRESSO, with other potentials, PBEsol's 1/ε differed by a median 3%. Soft crystals differed more: KTaO₃'s permittivity was about 330 here and 2,500 there, and BaO's 109 and 75.", "A doped cell is one arrangement, and not an average over them. So the arrangement, and the cell's shape, can decide the sign of a change, and of a trend with the share.", "The learned potential slightly favours polar forms. Of the first 135 cells that were searched again from another seed, two ended lower, by 1 and 4 meV per formula unit. "], "doubts": ["Some of these results are doubtful; see the notes after them."], "static_permittivity_along_a_b_c": {"r²SCAN+rVV10": [32.9, 32.3, 32.0], "PBEsol": [35.8, 34.6, 33.9], "LDA": [32.6, 31.3, 30.8]}, "mean_static_permittivity": {"r²SCAN+rVV10": 32.4, "PBEsol": 34.8, "LDA": 31.6}, "principal_static_permittivities": {"r²SCAN+rVV10": [30.9, 31.2, 35.0], "PBEsol": [33.0, 33.9, 37.4], "LDA": [30.0, 30.5, 34.3]}, "optical_permittivity_along_a_b_c": {"PBEsol on the r²SCAN+rVV10 structure": [4.72, 4.76, 4.78], "PBEsol": [4.71, 4.76, 4.78], "LDA": [4.71, 4.76, 4.78]}, "along a (the most polarisable axis in PBEsol)": {"static_permittivity's_numerical_range": {"r²SCAN+rVV10": [31.9, 34.0], "PBEsol": [34.6, 37.2], "LDA": [31.6, 33.9]}, "permittivity_between_fields_of_±1_MV_per_cm": {"r²SCAN+rVV10": 32.7, "PBEsol": 35.7, "LDA": 32.8}, "polarisation_gained_in_each_field_uC_per_cm2": {"r²SCAN+rVV10": [2.81, 2.8], "PBEsol": [3.07, 3.07], "LDA": [2.78, 2.84]}, "energy_stored_in_each_field_J_per_cm3": {"r²SCAN+rVV10": [1.4, 1.39], "PBEsol": [1.53, 1.53], "LDA": [1.39, 1.42]}}, "soft_mode_along_a_b_c_per_cm": {"r²SCAN+rVV10": [229, 208, 208], "PBEsol": [116, 207, 151], "LDA": [230, 209, 232]}, "its_share_of_the_ions'_permittivity": {"r²SCAN+rVV10": [0.1, 0.1, 0.09], "PBEsol": [0.12, 0.1, 0.09], "LDA": [0.11, 0.09, 0.07]}, "the_cell's_lowest_and_highest_optical_vibration_per_cm": {"PBEsol": [59, 760]}, "gap_eV": {"r²SCAN+rVV10": 3.45, "PBEsol": 2.97, "LDA": 2.89, "HSE06": 4.68, "dielectric-dependent hybrid": 5.04}, "dielectric-dependent_hybrid's_share_of_exact_exchange": 0.21, "space_group": {"r²SCAN+rVV10": "P1, with a polar distortion", "PBEsol": "P1, with a polar distortion", "LDA": "P1, with a polar distortion"}, "a_b_c_A": {"r²SCAN+rVV10": [4.082, 4.091, 4.09], "PBEsol": [4.07, 4.081, 4.08], "LDA": [4.034, 4.047, 4.047]}, "angles_deg": {"r²SCAN+rVV10": [89.3, 90.1, 90.2], "PBEsol": [89.1, 90.1, 90.2], "LDA": [89.1, 90.1, 90.2]}, "volume_per_formula_unit_A3": {"r²SCAN+rVV10": 68.3, "PBEsol": 67.76, "LDA": 66.05}, "mean_polar_shift_of_Zr_along_a_b_c_A": {"r²SCAN+rVV10": [-0.002, -0.01, -0.01], "PBEsol": [-0.003, -0.012, -0.011], "LDA": [-0.001, -0.011, -0.011]}, "polarisation_of_the_ions'_shifts_by_formal_charges_uC_per_cm2": {"r²SCAN+rVV10": 4.3, "PBEsol": 4.8, "LDA": 4.6}, "mean_angle_at_the_anions_that_join_octahedra_deg": {"r²SCAN+rVV10": 153.5, "PBEsol": 152.8, "LDA": 152.4}, "what_explains_them_in_r²SCAN+rVV10": {"by_element": {"Sr": {"mean_bond_A": 2.652, "shortest_bond_A": 2.457, "coordination": 7.4, "largest_shift_A": 0.31, "mean_PBEsol_born_charge_along_a_b_c_e": [2.52, 2.58, 2.52]}, "La": {"mean_bond_A": 2.551, "shortest_bond_A": 2.363, "coordination": 7.3, "largest_shift_A": 0.37, "mean_PBEsol_born_charge_along_a_b_c_e": [3.85, 4.01, 4.34]}, "Zr": {"mean_bond_A": 2.095, "shortest_bond_A": 2.024, "coordination": 6.0, "largest_shift_A": 0.04, "mean_PBEsol_born_charge_along_a_b_c_e": [5.71, 5.75, 5.72]}, "Zn": {"mean_bond_A": 2.122, "shortest_bond_A": 2.087, "coordination": 6.0, "largest_shift_A": 0.04, "mean_PBEsol_born_charge_along_a_b_c_e": [2.71, 2.59, 2.69]}, "O": {"largest_shift_A": 0.58, "mean_PBEsol_born_charge_along_a_b_c_e": [-2.73, -2.76, -2.77]}}, "framework's_bonds": {"ideal": 48, "lost": 0, "new": 0}, "valence_edge": {"over_the_mean_potential_at_the_oxygen_cores_eV": 122.39, "elements'_shares": {"O": 0.74, "Zn": 0.22}}, "conduction_edge": {"over_the_mean_potential_at_the_oxygen_cores_eV": 125.85, "elements'_shares": {"Zr": 0.8, "La": 0.09, "O": 0.07}}}, "changes": {"from": "perovskite SrZrO₃, stress-free", "1000 over the mean static permittivity": {"r²SCAN+rVV10": 1.8, "PBEsol": 2.0, "LDA": 1.2, "methods_agree_on_the_sign": "yes"}, "the permittivity between fields of ±1 MV/cm along the most polarisable axis": {"r²SCAN+rVV10": -3.2, "PBEsol": -3.7, "LDA": -2.3, "methods_agree_on_the_sign": "yes"}, "the gap, in eV": {"r²SCAN+rVV10": -0.85, "PBEsol": -0.79, "LDA": -0.91, "HSE06": -0.67, "dielectric-dependent hybrid": -0.73, "methods_agree_on_the_sign": "yes"}}, "r²SCAN+rVV10_structure": {"cell_A": [[8.165, -0.013, -0.007], [-0.013, 8.182, 0.05], [-0.007, 0.05, 8.18]], "fractional_positions": {"Sr": "0.9932 0.9887 0.9768; 0.9953 0.9889 0.4842; 0.5102 0.0276 0.0032; 0.5126 0.0210 0.5299; 0.5041 0.5070 0.0143; 0.5065 0.5112 0.5195", "La": "0.9871 0.4740 0.9670; 0.9890 0.4688 0.4959", "Zr": "0.2508 0.2483 0.2492; 0.2536 0.2477 0.7496; 0.2507 0.7490 0.2501; 0.2504 0.7512 0.7489; 0.7480 0.2475 0.2490; 0.7478 0.7493 0.2499; 0.7480 0.7540 0.7491", "Zn": "0.7483 0.2465 0.7496", "O": "0.2804 0.2957 0.0011; 0.0007 0.3104 0.2205; 0.2012 0.0000 0.2121; 0.2022 0.2187 0.4992; 0.0042 0.2329 0.7960; 0.2867 0.9988 0.7927; 0.2004 0.7012 0.0001; 0.9991 0.7101 0.3089; 0.2915 0.4992 0.2946; 0.2937 0.7924 0.5000; 0.0013 0.7946 0.7194; 0.2017 0.5013 0.7081; 0.7238 0.2949 0.0042; 0.4987 0.1999 0.2761; 0.7936 0.9983 0.2124; 0.7967 0.2227 0.4950; 0.4972 0.2772 0.7119; 0.7160 0.9957 0.7871; 0.7956 0.7038 0.0008; 0.4997 0.7780 0.1923; 0.7121 0.5003 0.2924; 0.7080 0.7875 0.4982; 0.4989 0.6996 0.7794; 0.8008 0.5061 0.7113"}}, "notes_on_the_results": {"doubts": ["In r²SCAN+rVV10, PBEsol and the LDA the cell is polar, so its permittivity may be a frozen ferroelectric's, and far from that at room temperature."]}, "run_times": ["a search with the learned potential PET-MAD (40 atoms): 153 s on 16 vCPUs (Intel Xeon).", "PBEsol relaxation in VASP, 4 runs (40 atoms): 276 to 426 s each on 32 vCPUs (AMD EPYC, Intel Xeon).", "PBEsol forces on displaced atoms in VASP, 13 runs (40 atoms): 1,597 to 2,748 s each on 32 vCPUs (AMD EPYC, Intel Xeon).", "r²SCAN+rVV10 relaxation in VASP (40 atoms): 1,263 s on 32 vCPUs (Intel Xeon).", "PBEsol permittivity and Born charges by perturbation theory in VASP, 2 runs (40 atoms): 2,091 to 3,143 s each on 32 vCPUs (AMD EPYC, Intel Xeon).", "r²SCAN+rVV10 forces on displaced atoms in VASP, 10 runs (40 atoms): 1,062 to 3,020 s each on 32 vCPUs (AMD EPYC, Intel Xeon).", "r²SCAN+rVV10 forces on a crystal that slides across the grid in VASP, 3 runs (40 atoms): 368 to 2,212 s each on 16 vCPUs (AMD EPYC, Intel Xeon).", "r²SCAN+rVV10 relaxation under constant forces in VASP, 2 runs (40 atoms): 1,204 to 1,257 s each on 32 vCPUs (AMD EPYC).", "r²SCAN+rVV10 levels on a fine mesh in VASP (40 atoms): 1,225 s on 32 vCPUs (Intel Xeon).", "PBEsol relaxation under constant forces in VASP, 2 runs (40 atoms): 276 to 290 s each on 32 vCPUs (Intel Xeon).", "PBEsol levels on a fine mesh in VASP, 2 runs (40 atoms): 495 to 722 s each on 32 vCPUs (Intel Xeon).", "LDA relaxation in VASP (40 atoms): 718 s on 32 vCPUs (AMD EPYC).", "LDA forces on displaced atoms in VASP, 5 runs (40 atoms): 352 to 1,511 s each on 32 vCPUs (AMD EPYC, Intel Xeon).", "LDA permittivity and Born charges by perturbation theory in VASP (40 atoms): 2,970 s on 32 vCPUs (Intel Xeon).", "LDA relaxation under constant forces in VASP, 2 runs (40 atoms): 333 to 388 s each on 32 vCPUs (AMD EPYC, Intel Xeon).", "LDA levels on a fine mesh in VASP (40 atoms): 1,209 s on 32 vCPUs (Intel Xeon).", "HSE06 single point in VASP (40 atoms): 890 s on 32 vCPUs (Intel Xeon).", "dielectric-dependent hybrid single point in VASP (40 atoms): 1,011 s on 32 vCPUs (AMD EPYC)."]}